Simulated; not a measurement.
{"subject": "Diffusion of one Cu adatom at an A step (with a square microfacet), with Sb in every second site of its edge, of Cu(111)", "series": ["Cu adatoms at an A step (with a square microfacet) of Cu(111), with a solute in its edge, in which the solute changes"], "substrate": "The cell has Cu₇₈Sb₂ and one adatom, in 10.07 × 10.38 Å at 90°, and is 23.7 Å high. It was cut from the fcc crystal (a = 3.561 Å in r²SCAN+rVV10), with close-packed rows along x, and its lowest 40 atoms are held. The slab is the vicinal (3 2 2) face, whose straight steps have no kinks and lie only four or five rows apart. The added element's arrangement is a chosen model, and wasn't compared with others, such as mixed, clustered or misfitted ones. The clean slab was relaxed in each semilocal method, also from one random shake, which found nothing lower by over 0.02 eV. No other reconstruction was tried, whatever the real face does.", "method": {"r²SCAN+rVV10": "Plane-wave PAW in the DFT code, with a cutoff of 450 eV (the middle of a smooth one), 3 × 3 k-points centred on Γ, Gaussian smearing of 0.15 eV extrapolated to zero, and a dipole correction. Sites and saddles were run without spin, unless a test of each found a lower magnetic state. Each site and saddle is converged to 0.03 eV/Å on DFT's own forces, and each saddle's DFT curvature along its path is negative or nearly zero, unless a doubt says otherwise. Forces had an SCF tolerance of 1e-6 eV an atom, which is looser than the default. Each energy had the default, and the program's search for lower electronic states.", "PBEsol": "Converged in the same way at its own lattice constant (+0.1%), with a cutoff of 420 eV. Its points began at r²SCAN+rVV10's, and it had no search of its own for other sites or paths.", "RPBE": "Converged in the same way at its own lattice constant (+3.2%), with a cutoff of 420 eV. Its points began at r²SCAN+rVV10's, and it had no search of its own for other sites or paths.", "search": "The learned potential PET-MAD-S v1.6.0, corrected to this case's 38 r²SCAN+rVV10 points, proposed the structures. From 20 unlike places it found 5 sites and traced 9 paths between sites, and 4 exchanges with one surface atom, of which DFT followed the lowest if it came within about 0.6 eV of the hops. Every energy here is DFT's, but which sites a saddle joins, and the stability of each point in other directions, rest on that corrected potential.", "left_out": "The energies have no zero-point or thermal part, and no spin–orbit coupling. The cell is neutral, and the surface has no defects but those named."}, "known_errors": ["Against 5 measured barriers along steps, r²SCAN+rVV10's median error is 35% (0.27 eV), and against 10 measured Ehrlich–Schwoebel barriers it is 0.15 eV (120% of their mean size), with 0.68 eV the worst. PBEsol's are 39% and 136%, and RPBE's 30% and 98%. Always guessing the median measured value would err by 18% and 0.05 eV (44%), so both miss our marks. It was noticed afterwards that one measured descent probably counts from a trap at the step's brink. Counted so, r²SCAN+rVV10's median error falls to 0.10 eV (85%), which still misses. Real steps have kinks, at which descent can be easier. On flat faces, mostly of metals, r²SCAN+rVV10's barriers have a median error of 26% against 87 measurements, which misses our mark of 20%.", "Against 26 measured adsorption energies of metal atoms, nearly all on metals, r²SCAN+rVV10's median error is 26% (0.53 eV; always guessing the measured median gives 15%), and it binds too strongly in 21. That misses our mark of 10%.", "A harder search from other starts, begun on another potential, was made for 7 random cases of this sort (1 slower one had not ended, and may do worse). It changed none of 27 barriers by over 0.03 eV, and 1 more had a value in only one of the searches. Rearranged structures are only met by chance, and it met one over 0.1 eV below the usual search's lowest in none of those cases.", "In 4 random cases at steps, one more layer with a finer k-mesh and more vacuum changed barriers by a mean of 0.02 eV (4% of their mean size) and at most 0.05 eV, and adsorption energies by a mean of 0.01 eV (1% or less of their mean size) and at most 0.01 eV. It changed one case's Ehrlich–Schwoebel barriers by more, from +0.09 to -0.06 eV by a hop, and from -0.07 to -0.16 by exchange. Wider terraces weren't tried. "], "meanings": "An adsorption energy is from the clean slab and the free atom, and is negative where the atom binds. The terrace's hop runs along the step, between the first and second rows behind the edge's own. A barrier for descending counts from the lowest site at the brink, or from the terrace's if the brink has none. An Ehrlich–Schwoebel barrier is the descent's saddle less that of the terrace's hop. In an exchange the adatom takes the place of an atom of the edge, and pushes it out to the step's foot. Exchange on the terrace and along the foot isn't covered, though on some (100) faces it is the terrace's easier move.", "doubts": ["Some of these results are doubtful; see the notes after them."], "energies_eV": {"barrier for hopping on the terrace": {"r²SCAN+rVV10": 0.1, "PBEsol": 0.089, "RPBE": 0.086}, "barrier for hopping along the step's foot": {"r²SCAN+rVV10": 0.239, "PBEsol": 0.25, "RPBE": 0.194}, "barrier for descending by a hop": {"r²SCAN+rVV10": 0.96, "PBEsol": 0.889, "RPBE": 0.713}, "Ehrlich–Schwoebel barrier, by a hop": {"r²SCAN+rVV10": 0.861, "PBEsol": 0.8, "RPBE": 0.627}, "barrier for descending by exchange": {"r²SCAN+rVV10": 0.434, "PBEsol": 0.398, "RPBE": 0.416}, "Ehrlich–Schwoebel barrier, by exchange": {"r²SCAN+rVV10": 0.334, "PBEsol": 0.308, "RPBE": 0.331}, "energy at the step's foot, from the terrace": {"r²SCAN+rVV10": -0.534, "PBEsol": -0.553, "RPBE": -0.386}, "adsorption energy at the step's foot": {"r²SCAN+rVV10": -3.663, "PBEsol": -3.613, "RPBE": -2.651}, "adsorption energy in the rearranged structure": {"r²SCAN+rVV10": -3.942}}, "agreement_between_methods": ["The barrier for hopping along the step's foot spans 0.056 eV among these 3 methods, or 25% of their mean size.", "The adsorption energy at the step's foot spans 1.012 eV among these 3 methods, or 31% of their mean size.", "Of descent by a hop and descent by exchange, descent by exchange is lower in r²SCAN+rVV10, PBEsol and RPBE.", "They agree on the sign of each energy that more than one of them gives."], "rates_per_second": {"about": "At 25, 100, 250 and 400 °C, for crossing one copy of that saddle from the site that its barrier counts from, by transition-state theory with no tunnelling or recrossing. Every method takes r²SCAN+rVV10's prefactors, which treat the adatom alone, on a held slab, as a quantum harmonic oscillator. The prefactors haven't been checked against measurements, and an error of 0.1 eV in a barrier changes a rate 49-fold at 25 °C and 5.6-fold at 400 °C.", "hopping on the terrace": {"prefactor": "2.0e12, 2.0e12, 2.0e12, 2.0e12 (from vibrations of 2.3, 3.0 and 5.8 THz at the site, and 3.5 and 5.8 THz across the saddle)", "note": "The barrier is under 3 kT from 100 °C in PBEsol and RPBE, and from 250 °C in r²SCAN+rVV10. The motion is then no longer by separate hops, and the rate is only a scale.", "r²SCAN+rVV10": "4.1e10, 8.9e10, 2.2e11, 3.5e11", "PBEsol": "6.2e10, 1.2e11, 2.8e11, 4.3e11", "RPBE": "7.0e10, 1.4e11, 2.9e11, 4.5e11", "fastest_over_slowest": "1.7, 1.5, 1.4, 1.3"}, "hopping along the step's foot": {"prefactor": "3.2e12, 3.2e12, 3.2e12, 3.2e12 (from vibrations of 3.2, 4.4 and 5.2 THz at the site, and 4.3 and 5.4 THz across the saddle)", "r²SCAN+rVV10": "2.9e8, 1.9e9, 1.6e10, 5.2e10", "PBEsol": "1.9e8, 1.3e9, 1.2e10, 4.3e10", "RPBE": "1.7e9, 7.7e9, 4.3e10, 1.1e11", "fastest_over_slowest": "8.8, 5.7, 3.5, 2.6"}, "descending by a hop": {"prefactor": "2.7e12, 2.7e12, 2.7e12, 2.7e12 (from vibrations of 2.3, 3.0 and 5.8 THz at the site, and 2.7 and 5.5 THz across the saddle)", "r²SCAN+rVV10": "1.6e-4, 3.0e-1, 1.5e3, 1.8e5", "PBEsol": "2.6e-3, 2.7e0, 7.4e3, 6.0e5", "RPBE": "2.4e0, 6.4e2, 3.7e5, 1.2e7", "fastest_over_slowest": "1.5e4, 2.2e3, 2.4e2, 71"}, "descending by exchange": {"prefactor": "2.0e12, 2.0e12, 2.0e12, 2.0e12 (assumed to be that for hopping on the terrace, so these rates may be tenfold off or more)", "r²SCAN+rVV10": "9.2e4, 2.7e6, 1.3e8, 1.1e9", "PBEsol": "3.7e5, 8.4e6, 2.9e8, 2.1e9", "RPBE": "1.8e5, 4.8e6, 2.0e8, 1.5e9", "fastest_over_slowest": "4.1, 3.1, 2.2, 1.9"}}, "sites_and_saddles_in_r²SCAN+rVV10": {"terrace site": {"nearest_neighbours_A": "2 Cu at 2.33, 1 Cu at 2.39", "distance_beyond_the_edge's_row_A": -3.77, "height_over_the_edge's_row_A": 1.85, "most_displaced_atom_of_the_slab": "Cu, by 0.05 Å", "adatom's_Bader_charge_e": 0.05, "adatom's_Hirshfeld_moment_muB": 0.0, "change_in_the_work_function_eV": -0.29, "atoms_around_the_adatom_A": "Cu 0.00 0.00 0.00; Cu -1.29 0.18 -1.93; Cu 1.31 0.19 -1.92; Cu 0.02 -1.92 -1.43; Cu 0.01 2.27 -2.26; Cu -2.51 -1.91 -1.44; Cu 2.52 -1.92 -1.45; Cu 0.01 0.47 -4.05; Cu -2.51 2.30 -2.31; Cu 2.54 2.30 -2.30; Cu -1.25 -1.68 -3.60; Cu 1.27 -1.67 -3.61"}, "saddle on the terrace": {"energy_over_the_terrace_site_eV": 0.1, "nearest_neighbours_A": "1 Cu at 2.28, 1 Cu at 2.32, 1 Cu at 2.57", "distance_beyond_the_edge's_row_A": -3.19, "height_over_the_edge's_row_A": 1.85, "most_displaced_atom_of_the_slab": "Cu, by 0.11 Å", "adatom's_Bader_charge_e": 0.05, "adatom's_Hirshfeld_moment_muB": 0.0, "change_in_the_work_function_eV": -0.31, "adatom's_rough_share_of_the_motion_along_the_path": 0.91, "atoms_around_the_adatom_A": "Cu 0.00 0.00 0.00; Cu 0.46 0.79 -2.09; Cu -0.87 -1.43 -1.60; Cu 1.63 -1.32 -1.48; Cu -2.05 0.71 -1.93; Cu 2.95 0.74 -1.99; Sb 0.41 -3.66 -0.76; Cu -0.83 2.85 -2.41; Cu 0.42 -1.11 -3.73; Cu -3.37 -1.37 -1.57; Cu 1.71 2.87 -2.42"}, "saddle of the descent by a hop": {"energy_over_the_terrace_site_eV": 0.96, "nearest_neighbours_A": "1 Cu at 2.27, 1 Sb at 2.53", "distance_beyond_the_edge's_row_A": 0.87, "height_over_the_edge's_row_A": 1.9, "most_displaced_atom_of_the_slab": "Cu, by 0.12 Å", "adatom's_Bader_charge_e": 0.12, "adatom's_Hirshfeld_moment_muB": 0.0, "change_in_the_work_function_eV": -0.48, "adatom's_rough_share_of_the_motion_along_the_path": 0.98, "atoms_around_the_adatom_A": "Cu 0.00 0.00 0.00; Cu 0.57 0.49 -2.14; Sb -1.98 0.36 -1.53; Sb 3.02 0.38 -1.52; Cu -0.74 2.61 -2.42; Cu 0.53 -1.45 -3.69; Cu 1.81 2.62 -2.43"}, "saddle of the descent by exchange": {"energy_over_the_terrace_site_eV": 0.434, "nearest_neighbours_A": "1 Cu at 2.34, 1 Cu at 2.37, 1 Cu at 2.38, 1 Sb at 2.65, 1 Sb at 2.71", "distance_beyond_the_edge's_row_A": -0.71, "height_over_the_edge's_row_A": 1.3, "most_displaced_atom_of_the_slab": "Cu, by 1.20 Å, with its neighbours 1 Cu at 2.24, 1 Cu at 2.34, 1 Sb at 2.59 Å", "adatom's_Bader_charge_e": 0.06, "adatom's_Hirshfeld_moment_muB": 0.0, "change_in_the_work_function_eV": -0.15, "adatom's_rough_share_of_the_motion_along_the_path": 0.26, "atoms_around_the_adatom_A": "Cu 0.00 0.00 0.00; Cu 0.22 -2.12 -0.97; Cu 1.28 1.26 -1.55; Cu -1.29 1.26 -1.56; Sb -2.36 -1.02 -0.66; Sb 2.48 -0.92 -0.57; Cu 1.22 -0.73 -3.16; Cu -1.27 -0.73 -3.18; Cu -0.02 3.31 -1.95; Cu -0.02 1.43 -3.67"}, "site at the step's foot": {"energy_over_the_terrace_site_eV": -0.534, "nearest_neighbours_A": "1 Cu at 2.38, 2 Cu at 2.41, 1 Cu at 2.51, 1 Sb at 2.60", "distance_beyond_the_edge's_row_A": 2.25, "height_over_the_edge's_row_A": -0.11, "most_displaced_atom_of_the_slab": "Sb, by 0.15 Å", "adatom's_Bader_charge_e": 0.05, "adatom's_Hirshfeld_moment_muB": 0.0, "change_in_the_work_function_eV": -0.1, "atoms_around_the_adatom_A": "Cu 0.00 0.00 0.00; Cu -1.22 0.30 -2.02; Cu 1.37 0.32 -1.95; Cu 0.07 -1.83 -1.56; Cu -1.18 2.19 -0.32; Sb 1.35 2.20 0.22; Cu -2.42 -1.81 -1.54; Cu 0.09 2.46 -2.43; Cu 2.59 -1.81 -1.55; Cu -1.18 -1.50 -3.72; Cu -3.71 0.32 -1.90; Cu 0.08 0.65 -4.15"}, "saddle along the step's foot": {"energy_over_the_terrace_site_eV": -0.295, "nearest_neighbours_A": "1 Cu at 2.31, 1 Cu at 2.37, 1 Cu at 2.59, 1 Sb at 2.60", "distance_beyond_the_edge's_row_A": 2.7, "height_over_the_edge's_row_A": -0.13, "most_displaced_atom_of_the_slab": "Cu, by 0.16 Å", "adatom's_Bader_charge_e": 0.07, "adatom's_Hirshfeld_moment_muB": 0.0, "change_in_the_work_function_eV": -0.13, "adatom's_rough_share_of_the_motion_along_the_path": 0.91, "atoms_around_the_adatom_A": "Cu 0.00 0.00 0.00; Cu 0.37 0.80 -2.14; Cu -0.94 -1.41 -1.66; Cu 1.56 -1.34 -1.57; Sb 0.35 2.57 0.10; Cu -2.15 0.74 -2.01; Cu -2.17 2.67 -0.39; Cu 2.87 0.76 -2.04; Cu 0.33 -3.47 -1.21; Cu 2.86 2.68 -0.41; Cu -0.90 2.91 -2.50; Cu 0.34 -1.04 -3.80; Cu -3.44 -1.38 -1.64; Cu 1.60 2.92 -2.50"}, "rearranged structure": {"energy_over_the_terrace_site_eV": -0.813, "nearest_neighbours_A": "1 Cu at 2.44, 2 Cu at 2.47, 2 Cu at 2.48, 1 Cu at 2.50, 1 Cu at 2.53, 1 Sb at 2.58", "distance_beyond_the_edge's_row_A": -0.02, "height_over_the_edge's_row_A": 0.0, "most_displaced_atom_of_the_slab": "Sb, by 2.41 Å, with its neighbours 1 Cu at 2.58, 1 Cu at 2.59, 1 Cu at 2.60, 1 Cu at 2.63, 1 Cu at 2.67 Å", "adatom's_Bader_charge_e": -0.04, "adatom's_Hirshfeld_moment_muB": 0.0, "change_in_the_work_function_eV": 0.01, "atoms_around_the_adatom_A": "Cu 0.00 0.00 0.00; Cu -2.44 -0.01 -0.02; Cu -1.25 0.23 -2.11; Cu -1.23 2.10 -0.40; Cu 1.28 0.22 -2.11; Cu 1.27 2.10 -0.40; Cu 2.49 -0.04 0.05; Cu -0.06 -1.92 -1.66; Sb 1.15 -2.23 0.63; Cu 0.02 2.38 -2.53; Cu -2.52 -1.93 -1.63; Cu 2.55 -1.94 -1.63"}}, "clean_surface": {"work_function_eV": {"r²SCAN+rVV10": 4.76, "PBEsol": 4.72, "RPBE": 4.47}}, "free_atom": {"moment_muB": {"r²SCAN+rVV10": 1.0, "PBEsol": 1.0, "RPBE": 1.0}}, "notes_on_the_results": {"doubts": ["The search met a structure in which the atom has gone beneath the surface, or displaced or reacted with its atoms, and which is 0.28 eV lower in r²SCAN+rVV10. So any barriers are those of a metastable adatom, and the barrier to that structure, which wasn't calculated, may be lower."]}, "run_times": ["r²SCAN+rVV10 relaxation of a bulk metal in the DFT code (1 atoms): 8 s on 8 vCPUs (AMD EPYC).", "r²SCAN+rVV10 relaxation of a clean slab (80 atoms): 427 s on 16 vCPUs (AMD EPYC).", "search for sites and paths on the learned potential PET-MAD-S v1.6.0 (81 atoms): 917 s on 8 vCPUs (AMD EPYC).", "r²SCAN+rVV10 single points that steer the search in the DFT code, 7 runs (81 atoms): 48 to 262 s each on 16 vCPUs (AMD EPYC, Intel Xeon).", "search for sites and paths on the learned potential PET-MAD-S v1.6.0, corrected to the DFT points so far, 5 runs (81 atoms): 426 to 1,487 s each on 8 vCPUs (AMD EPYC).", "r²SCAN+rVV10 points that settle a minimum, and its search for lower states, in the DFT code, 4 runs (81 atoms): 422 to 734 s each on 16 vCPUs (AMD EPYC, Intel Xeon).", "r²SCAN+rVV10 points that settle a saddle, and its search for lower states, in the DFT code, 6 runs (81 atoms): 468 to 1,569 s each on 16 vCPUs (AMD EPYC, Intel Xeon).", "r²SCAN+rVV10 single point of a clean slab, with the search for lower states, in the DFT code (80 atoms): 394 s on 16 vCPUs (AMD EPYC).", "r²SCAN+rVV10 states of a free atom in the DFT code (1 atoms): 31 s on 8 vCPUs (AMD EPYC).", "r²SCAN+rVV10 single points for the adatom's vibrations in the DFT code, 5 runs (81 atoms): 196 to 752 s each on 16 vCPUs (AMD EPYC, Intel Xeon).", "PBEsol relaxation of a bulk metal in the DFT code (1 atoms): 7 s on 8 vCPUs (AMD EPYC).", "PBEsol relaxation of a clean slab, 2 runs (80 atoms): 65 to 348 s each on 16 vCPUs (Intel Xeon).", "PBEsol single point of a clean slab, with the search for lower states, in the DFT code (80 atoms): 553 s on 16 vCPUs (Intel Xeon).", "PBEsol states of a free atom in the DFT code (1 atoms): 11 s on 8 vCPUs (AMD EPYC).", "PBEsol points that settle a minimum, and its search for lower states, in the DFT code, 2 runs (81 atoms): 272 to 747 s each on 16 vCPUs (Intel Xeon).", "PBEsol points that settle a saddle, and its search for lower states, in the DFT code, 6 runs (81 atoms): 251 to 491 s each on 16 vCPUs (AMD EPYC, Intel Xeon).", "RPBE relaxation of a bulk metal in the DFT code (1 atoms): 6 s on 8 vCPUs (AMD EPYC).", "RPBE relaxation of a clean slab, 2 runs (80 atoms): 45 to 535 s each on 16 vCPUs (Intel Xeon).", "RPBE single point of a clean slab, with the search for lower states, in the DFT code (80 atoms): 370 s on 16 vCPUs (Intel Xeon).", "RPBE states of a free atom in the DFT code (1 atoms): 11 s on 8 vCPUs (AMD EPYC).", "RPBE points that settle a minimum, and its search for lower states, in the DFT code, 2 runs (81 atoms): 246 to 392 s each on 16 vCPUs (AMD EPYC).", "RPBE points that settle a saddle, and its search for lower states, in the DFT code, 6 runs (81 atoms): 271 to 699 s each on 16 vCPUs (AMD EPYC, Intel Xeon)."]}